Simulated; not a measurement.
{"formula": "TaRh2Au", "space_group": "P4/mmm", "property": "orbital make-up of the electronic states", "method": {"name": "r²SCAN, with Löwdin's projections of the states", "program": "our DFT code", "known_error": "In our tests on 61 crystals, our DFT code and VASP agreed within 0.05 eV on a centre and 1 point on a share nine times in ten, but another choice of orbitals often changes a share by 10 to 60% of itself, and typically moves a centre by 0.1 eV, or by 0.3 for an early metal's d and 0.7 for a metal's p."}, "notes": ["Our DFT code projects the states on free atoms' orbitals, made orthogonal by Löwdin's method, and our own script averages over energy, so counts and shares are approximate.", "A shell's centre is the mean energy of the middle 80% of its filled states, over all its element's atoms, and its marks are the means around their 10% and 90% points. Its count includes its share of the bonds, so a formally empty shell has one too.", "Energies are from the Fermi level, and states are counted down to −12 eV, or −17 for Ta 5d. A shell may have gaps between its marks, so its centre is a mean and needn't be a level. Weight in a distant band can pull a mark far out, and the centre too.", "Densities of states are of both spins, and are converged to about 5%, except beside narrow peaks and in dips. Those at the Fermi level are averaged over about 0.1 eV, so beside a steep edge they take in its tail.", "The rest of the states lies in shells that aren't named, such as most elements' outer s, or in no orbital, as between the atoms. Most metals' empty p shells aren't projected on, so their neighbours' counts and shares take in part of that weight.", "These states are calculated without spin–orbit coupling, which would split Au 5d and Ta 5d."], "structure": {"cell": {"a": 4.056, "c": 3.71}, "sites": [["Ta", "1a", 0, 0, 0], ["Rh", "2e", 0, 0.5, 0.5], ["Au", "1c", 0.5, 0.5, 0]], "relaxed_in": "r²SCAN", "starting_structure": "a calculated one from the Alexandria database"}, "values": {"filled_shells": {"Ta 5d": {"electrons_per_atom": 3.7, "centre_eV": -4.03, "lower_mark_eV": -6.9, "upper_mark_eV": -1.7}, "Rh 4d": {"electrons_per_atom": 8.3, "centre_eV": -3.25, "lower_mark_eV": -6.1, "upper_mark_eV": -1.3}, "Au 5d": {"electrons_per_atom": 9.5, "centre_eV": -5.93, "lower_mark_eV": -7.1, "upper_mark_eV": -2.9}}, "states_at_the_fermi_level_per_eV_per_atom": 0.12, "mean_states_per_eV_per_atom_in_ranges_from_the_fermi_level": {"−1.5 to 0 eV": 0.49, "−0.3 to 0 eV": 0.095, "0 to 0.3 eV": 0.38, "0 to 1.5 eV": 1.18}, "shares_at_the_fermi_level_percent": {"Ta 5d": 41, "Rh 4d": 33, "Au 5d": 6, "the rest": 20}, "states_at_the_fermi_level_per_eV_per_atom_of_its_element": {"Ta 5d": 0.2, "Rh 4d": 0.079, "Au 5d": 0.031}}, "ground_state": {"method": "r²SCAN", "program": "our DFT code", "energy_above_hull_meV_per_atom": 36, "magnetic_order": "none"}, "notes_on_the_results": {"notes": ["Within 1.5 eV of the Fermi level the density of states, per eV and atom and averaged over about 0.1 eV, is highest (1.76) at +1.30 eV. Within 1.5 eV of the Fermi level it is lowest (0.095) at −0.10 eV."]}, "run_times": {"this_property": ["Our DFT code, r²SCAN single point with density of states (4 atoms, 810 k-points, 4,608-point k-mesh for the density of states): 24 s on 4 vCPUs (AMD EPYC)."]}}